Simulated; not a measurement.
{"defect": "a dangling bond on Ge, backed by three Ge", "passivant": "P in place of the Ge", "place": "0.5 Å into the Ge from interface 2, the lower (001) face of Ge under Al₂O₃", "stack": "Al₂O₃ on Ge(001)", "series": ["one dangling bond's passivants (at H116, a dangling bond on Ge, backed by three Ge) in a stack of Al₂O₃ on Ge(001), by the passivant", "P in place of the Ge on the dangling bonds in a stack of Al₂O₃ on Ge(001)"], "model": "The clean cell has 242 atoms and is 11.4 × 11.4 Å in the plane. It repeats 17 Å of Ge and 13 Å of amorphous Al₂O₃, with no vacuum. The cell is a periodic stack of 17 Å of Ge(001), at its own r²SCAN lattice in the plane, and 13 Å of amorphous Al₂O₃, of about 3.1 g/cm³. The channel's two faces have 25 Ge–O and 4 Ge–H bonds, and 2 Ge–Ge between their own atoms. The film has just enough oxygen to close every shell. The learned potentials NEP89 and PET-MAD melted the film and cooled it over about 140 ps, with restraints that kept the faces' chosen bonds, the layers and a small dipole, and kept it from crystallising. It was chosen from several such quenches for a clean gap and a weak field in the channel, in r²SCAN. r²SCAN made and undid 12 defects in it, to let it settle, and relaxed its atoms and its period. A real interface has many local structures, and this is only one model. ", "method": "Plane-wave PAW DFT in our DFT code, with waves that fade out about a cutoff of 510 eV and end at 561, the one k-point (¼, ¼, ¼) and 0.01 eV of Gaussian smearing. The meta-GGA r²SCAN and the screened hybrid HSE06 each relaxed all the atoms, at a fixed lattice. The learned potential PET-MAD, which knows no charge, relaxed 11 starts of the bare defect and 15 with the passivant, and proposed their forms. Rough neutral single points, and then the relaxed states' orbitals, suggested which charges could be stable with the Fermi level between about -1.6 and 2.5 eV on HSE06's scale below. No charge past ±4 was tried, nor past ±2 in a cell that differs from the clean one only by an O atom or an added H. r²SCAN relaxed the likeliest forms, and any that were built by rule, with the charge +1, 0 or −1 when bare and 0, −1 or −2 with the passivant. HSE06 relaxed the lowest of them, and further starts. Each charge's lowest state was then solved again with a free spin and a search for lower electronic states. A charge counts only if it stays at the defect, and its periodic images are removed by this study's own solution of Komsa and Pasquarello's model for layered dielectrics. The single points are only of the charges that HSE06 holds. So small a cell can't show a shallow level. A layer's band edges are calculated apart, in the same functional on a k-mesh, and lined up by the potential at its inner atoms. They are the bulk material's, and lack a thin layer's confinement, though a monolayer's are those of the lone sheet. A crystal's have r²SCAN's shift from spin–orbit coupling, which nothing else has, and a glass's lie in the tails of its bands. No energy has vibrations or temperature.", "known_errors": "Against 10 measured activation energies of H₂'s reaction with dangling bonds and of the H's loss, with zero-point terms, HSE06 was 0.35 eV off on average (16% of their size). That missed our marks, but beat predicting no change between like cases. The others' mean misses were: HISS 0.36 eV (17%), r²SCAN 0.39 eV (18%). At the Si and Ge of a channel, its barriers counted from H₂ in the gas were on average 0.33 eV too low (21%), and its energies to free an H atom 0.48 eV too high (18%). Some of the measured barriers count from H₂ dissolved in the oxide, which could move that first error by 0.1 eV (6%) either way. Those are all in Si, SiGe, SiC or SiO₂, and no other material's, passivant's or step's energy was checked. r²SCAN's anharmonic X–H stretches were on average 2.6% from 12 measured ones, some of them on free surfaces. That failed our check, as it did no better between like cases than predicting no change. Against 10 measured levels of dangling bonds at Si and SiC under SiO₂, HSE06 was 0.58 eV off on average (28% of the gap). That failed our check, as it did no better between like cases than predicting no change. On Si its +1/0 levels were on average 0.31 eV too low (28%), and its 0/−1 levels 0.13 eV too high (12%). On SiC those of a C adatom over a second-layer C, which may not be the measured centre, were 2.01 eV too high (62%). Against 46 measured levels of main-group defects in bulk crystals, placed in the middle of such stacks' channels, HSE06 gave a value for 43, and was 0.13 eV off on average (7% of the gap). That missed our marks, but beat predicting no change between like cases. Against 24 measured levels of transition metals placed likewise, HSE06 was 0.18 eV off on average (13% of the gap). That passed our check. Against 9 measured levels in insulators, which are less surely assigned, HSE06 gave a value for 7, and was 0.54 eV off on average (8% of the insulator's calculated gap), mostly too low. That missed our marks, but beat predicting no change between like cases. Against 36 measured valence offsets at insulators, HSE06 was 0.73 eV off on average (36% of their size), mostly too low. That missed our marks, but beat predicting no change between like cases. HSE06's isotropic hyperfine couplings were a median of 22% from 9 measured ones. That missed our marks, but beat predicting no change between like cases. This stack's HSE06 barrier for holes from Ge into amorphous Al₂O₃, as a mean over its interfaces, is 0.90 eV (28%) under one laboratory's measurement. A 4×4 k-mesh moved r²SCAN's formation energies of seven defects by up to 0.03 eV (about 1%) in a stack on Si that is 12 Å wide, and a Si vacancy's by 0.18 eV (about 5%) in one of 11 Å. The search for forms had one round unless the method says two, and it can miss a lower one, above all in a glass. After one round, a harder search put some charge over 0.1 eV lower in r²SCAN in 18 of 70 random defects, by 0.55 eV on average (19% of those formation energies) and up to 1.3. After two, a third round did so in 8 of 50 others, by 0.47 eV on average (23% of those formation energies) and up to 1.0. A state with fewer than two unpaired electrons had our DFT code's light search for lower electronic states, and its standard one lowered none of 180 such states. In 139 defects, VASP's r²SCAN levels on the same structures differed by 0.02 eV on average (0.8% of the first layer's HSE06 gap). In 73 cases drawn at random, a wider search from another seed found a passivated form over 0.1 eV lower in r²SCAN for 21, by up to 3.44 eV (74% of its binding energy). In 69 cases, VASP's r²SCAN binding energy on the same structures differed by 0.03 eV on average (0.5%).", "notes": ["Bare: At a level outside the gap of Ge, one of the two charges would in time give its carrier to those bands. It stays at the defect here, since this thin cell's gap is wider or its own atoms hold it.", "With the passivant: Other charges were tried only in r²SCAN, which gave none that HSE06 took up. This cell can't show a shallow level."], "conventions": "Edges, levels and orbitals count from each functional's own valence edge of Ge, where that layer comes nearest to the bare defect. A built-in field makes that edge vary with depth, which moves any energy that changes the charge. A binding energy is what it takes to remove the passivant, and a reaction energy is negative where passivation gives energy off. A solid element has its r²SCAN structure, a dense k-mesh, and no spin unless it's Cr, Mn, Fe, Co or Ni. An energy at an edge or at mid-gap has the Fermi level there in Ge, and each defect in its lowest held charge. Atoms keep their numbers in the clean stack, added ones follow those, and z runs across the layers. Each near atom is at its periodic image nearest the defect, so a bond may cross the cell's edge. An IAO charge is an atom's charge in our DFT code's intrinsic atomic orbitals.", "band_edges_eV": {"HSE06": {"Ge": {"valence": 0.0, "conduction": 0.67}, "amorphous Al₂O₃": {"valence": -2.26, "conduction": 3.18}}, "HISS": {"Ge": {"valence": 0.0, "conduction": 0.93}, "amorphous Al₂O₃": {"valence": -2.7, "conduction": 3.81}}, "TASK": {"Ge": {"valence": 0.0, "conduction": 0.73}, "amorphous Al₂O₃": {"valence": -1.77, "conduction": 4.34}}, "r²SCAN": {"Ge": {"valence": 0.0, "conduction": 0.26}, "amorphous Al₂O₃": {"valence": -1.65, "conduction": 2.73}}, "G₀W₀ from HSE06, in the bulk crystal, on HSE06's scale, with no like correction to the defect's levels": {"known_error": "G₀W₀'s edges aren't shown to be better than the hybrids'.", "Ge": {"valence": -0.51, "conduction": 0.27}}}, "reaction_energy_at_mid-gap_eV": {"exchanging atoms with black P and Ge": {"HSE06": -0.63, "HISS": -0.79, "r²SCAN": -0.58}}, "effect on the gap of Ge": {"bare, it has a deep level in the gap; with the passivant, it is neutral across the gap": ["HSE06", "HISS"], "bare, it has the charge −1 across the gap, as a fixed charge or an ionised acceptor; with the passivant, it is neutral across the gap": ["r²SCAN"]}, "lowest_held_charges_as_the_Fermi_level_rises_through_that_gap": {"bare": {"HSE06": ["0", "−1"], "HISS": ["0", "−1"], "TASK": ["0", "−1"], "r²SCAN": ["−1"]}, "passivated": {"HSE06": ["0"], "HISS": ["0"], "r²SCAN": ["0"]}}, "charge_transition_levels_eV": {"bare": {"+1/0": {"HSE06": -0.33, "HISS": -0.2, "TASK": -0.52}, "0/−1": {"HSE06": 0.07, "HISS": 0.36, "TASK": 0.08, "r²SCAN": -0.12}}, "passivated": "No deep level was found."}, "agreement_of_the_functionals": {"all_give_the_reaction_with_the_elements_one_sign": true, "all_give_one_effect_on_the_gap": false}, "bare_at_mid-gap_in_HSE06": [{"charge": "−1", "net_spin_moment_mu_B": 0, "atoms": [{"atom": "Ge6", "bonds_angstrom": {"Ge9": 2.516, "Ge16": 2.516, "Ge3": 2.557}, "bond_angles_degrees": [87.8, 92.8, 95.9], "iao_charge": 0.04, "iao_charge_in_the_clean_stack": 0.11}], "largest_move_of_a_host_atom_angstrom": {"within 5 Å": 0.5, "beyond": 0.06}, "localised_orbitals": [{"eV": -0.29, "spin": "both", "filling": 1.0, "share_on_the_near_atoms": 0.65, "largest_shares": {"Ge6": 0.28, "Ge16": 0.11, "Ge9": 0.05, "Ge24": 0.05}}], "included_correction_for_periodic_images_eV": 0.03}], "passivated_in_HSE06": [{"charge": "0", "net_spin_moment_mu_B": 0, "atoms": [{"atom": "P243", "bonds_angstrom": {"Ge16": 2.361, "Ge9": 2.367, "Ge3": 2.396}, "bond_angles_degrees": [97.1, 100.9, 104.9], "iao_charge": -0.06}], "new_bonds_angstrom": {"Ge3–P243": 2.4, "Ge9–P243": 2.37, "Ge16–P243": 2.36}, "largest_move_of_a_host_atom_angstrom": {"within 5 Å": 0.16, "beyond": 0.06}, "included_correction_for_periodic_images_eV": 0.0, "near_atoms_angstrom": {"P243": [0.0, 0.0, 0.0], "Ge16": [-1.64, 0.94, 1.41], "Ge9": [1.02, -1.7, 1.29], "Ge3": [1.75, 1.62, 0.2], "O137": [1.49, -0.24, -2.6], "O113": [2.23, 1.98, -1.44], "O115": [-2.03, -2.74, -1.05], "Ge24": [-0.42, 2.36, 2.99], "O219": [-1.18, -1.29, -3.42], "Al197": [0.62, -1.49, -3.49], "Ge17": [2.52, -0.54, 2.86], "Al158": [1.86, 1.5, -3.16], "Ge1": [2.75, -2.88, -0.11], "Ge11": [0.95, 3.6, 1.43], "Ge7": [-3.11, 2.53, 0.16], "Ge12": [3.81, 0.86, 1.31], "O108": [3.69, -1.54, -1.09]}}], "charges_tried_and_not_held_with_the_passivant": {"r²SCAN": {"−1": "an electron lay in the stack's own empty states, wholly or in part", "−2": "an electron lay in the stack's own empty states, wholly or in part"}}, "run_times": ["r²SCAN relaxation in our DFT code, 12 runs (241 to 242 atoms): 102 to 670 s each on 16 vCPUs (AMD EPYC, Intel Xeon).", "search of the defect's forms with the learned potential PET-MAD, 2 runs (241 atoms): 154 to 171 s each on 16 vCPUs (AMD EPYC, Intel Xeon).", "r²SCAN single point with a search for lower states in our DFT code, 4 runs (241 to 242 atoms): 150 to 241 s each on 16 vCPUs (AMD EPYC).", "r²SCAN rough single points on the proposed forms in our DFT code, 2 runs (241 atoms): 62 to 157 s each on 16 vCPUs (AMD EPYC).", "HSE06 relaxation in our DFT code, 2 runs (241 to 242 atoms): 231 to 337 s each on 32 vCPUs (AMD EPYC).", "HSE06 single point with a search for lower states in our DFT code (242 atoms): 51 s on one H100.", "HSE06 relaxation in our DFT code, 3 runs (241 atoms): 23 to 28 s each on one H200.", "HSE06 single point with a search for lower states in our DFT code, 3 runs (241 atoms): 43 to 48 s each on one H200.", "HISS single point with a search for lower states in our DFT code, 4 runs (241 to 242 atoms): 58 to 83 s each on one H200.", "TASK single point with a search for lower states in our DFT code, 4 runs (241 to 242 atoms): 160 to 453 s each on 16 vCPUs (AMD EPYC, Intel Xeon).", "HSE06 single point with a search for lower states in our DFT code (241 atoms): 1,297 s on 32 vCPUs (AMD EPYC).", "HISS single point with a search for lower states in our DFT code (241 atoms): 4,706 s on 32 vCPUs (Intel Xeon)."]}